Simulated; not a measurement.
{"formula": "Ba3Si6O12N2", "space_group": "P-3", "property": "Seebeck coefficient against doping and temperature", "of": {"carriers": "electrons"}, "method": {"name": "Boltzmann equation at a constant relaxation time, on HSE06's bands with spin–orbit coupling, as our own script fitted them to its levels and r²SCAN's", "program": "The DFT code and BoltzTraP2 26.3.1"}, "notes": ["BoltzTraP2 interpolated the bands from 59 k-points that symmetry leaves distinct, and misses further points near the edges by about 2 meV.", "Each mass is that of one parabolic band with as many electrons and the same conductivity or Seebeck coefficient.", "The values without an axis are for grains of all orientations side by side.", "While one sign of carrier conducts, the coefficient depends on how the relaxation time changes with energy, and not on its length. The second set of values has scattering in proportion to the density of states, which in doped crystals missed measurements by more, nearly always falling short, and sometimes had the wrong sign.", "The highest power factor is sought among the dopings of 10¹⁷ to 10²¹ per cm³ that give the coefficient the carriers' own sign, and leave the Fermi level within 0.5 eV of the gap.", "Doping only moves the Fermi level in the static crystal's bands, which is crude at 10²¹ per cm³. Phonon drag and polarons are left out, and whether the crystal can be so doped or so heated isn't calculated.", "The remaining notes are on the crystal's structure and ground state.", "The gap in r²SCAN is typically 20 to 30% too narrow, by our tests."], "caution": "Some of these results are doubtful; see the notes after them.", "structure": {"cell": {"a": 7.521, "c": 6.487}, "sites": [["Ba", "1a", 0, 0, 0], ["Ba", "2d", "1/3", "2/3", 0.102], ["Si", "6g", 0.1713, 0.4068, 0.6103], ["O", "6g", 0.0154, 0.3178, 0.4101], ["O", "6g", 0.0615, 0.3607, 0.8283], ["N", "2d", "1/3", "2/3", 0.5647]], "relaxed_in": "r²SCAN", "starting_structure": "a calculated one from the Materials Project"}, "values": {"net_doping_per_cm3": [1e+18, 1e+19, 1e+20, 1e+21], "seebeck_coefficient_microvolt_per_K": {"300 K": [-400, -210, -67, null], "600 K": [-491, -296, -123, null], "900 K": [-545, -348, -164, null]}, "seebeck_coefficient_with_scattering_by_density_of_states_microvolt_per_K": {"300 K": [-350, -166, -41, null], "600 K": [-440, -246, -82, null], "900 K": [-491, -294, -115, null]}, "seebeck_coefficient_by_axis_microvolt_per_K": {"a": {"300 K": [-400, -210, -67, null], "600 K": [-490, -294, -121, null], "900 K": [-542, -345, -161, null]}, "c": {"300 K": [-402, -211, -69, null], "600 K": [-494, -298, -126, null], "900 K": [-549, -353, -170, null]}}, "conductivity_over_relaxation_time_1e18_per_ohm_m_s": {"300 K": [0.056, 0.56, 5.2, null], "600 K": [0.054, 0.54, 5.1, null], "900 K": [0.051, 0.51, 4.9, null]}, "conductivity_over_relaxation_time_by_axis_1e18_per_ohm_m_s": {"a": {"300 K": [0.054, 0.54, 5.0, null], "600 K": [0.052, 0.51, 4.8, null], "900 K": [0.049, 0.48, 4.6, null]}, "c": {"300 K": [0.06, 0.6, 5.7, null], "600 K": [0.059, 0.58, 5.6, null], "900 K": [0.056, 0.56, 5.4, null]}}, "fermi_level_above_the_conduction_band_bottom_eV": {"300 K": [-0.06, 0.01, 0.15, null], "600 K": [-0.17, -0.04, 0.14, null], "900 K": [-0.3, -0.12, 0.11, null]}, "conductivity_mass_in_electron_masses": {"300 K": [0.5, 0.5, 0.54, null], "600 K": [0.52, 0.53, 0.55, null], "900 K": [0.55, 0.55, 0.58, null]}, "seebeck_mass_in_electron_masses": {"300 K": [0.48, 0.49, 0.5, null], "600 K": [0.49, 0.49, 0.5, null], "900 K": [0.5, 0.5, 0.5, null]}, "highest_power_factor_over_relaxation_time_1e10_W_per_m_K2_s": {"300 K": 2.9, "600 K": 7.7, "900 K": 13}, "doping_at_that_power_factor_per_cm3": {"300 K": 3e+19, "600 K": 8e+19, "900 K": 1e+20}, "seebeck_coefficient_at_that_power_factor_microvolt_per_K": {"300 K": -130, "600 K": -138, "900 K": -146}, "gap_of_these_bands_eV": 6.35}, "ground_state": {"method": "r²SCAN", "program": "dft", "energy_above_hull_meV_per_atom": 0, "magnetic_order": "none"}, "notes_on_the_results": {"notes": ["The bands are r²SCAN's, corrected by a fit to HSE06's own levels at 34 k-points. Near the edges the fit misses a point that is left out of it by about 1 meV, on average.", "The bands have a gap of 6.35 eV, against a gap of 5.33 eV in r²SCAN with spin–orbit coupling.", "Within 0.3 eV of their bottom, the conduction bands have minima at Γ (one valley).", "A null Seebeck coefficient at one doping is where the Fermi level would lie over 0.5 eV beyond the gap, which wasn't calculated."], "on_the_method": {"known_error": "In our only tests with gaps over 1 eV in r²SCAN, on three oxides and TiCoSb, whose gaps reach 2.2 eV, it fell short of all 14 measured coefficients, typically by a third."}}, "run_times": {"this_property": ["r²SCAN+SOC single point with band energies, 4 runs (23 atoms, 36 k-points): from 13 s (bands at 4 k-points) to 43 s (bands at 67 k-points) on 16 vCPUs (AMD EPYC), summing to 97 s.", "Gaussian-process model of a hybrid's correction to the bands, 3 runs: 1 to 2 s each on 4 vCPUs (AMD EPYC), summing to 5 s.", "HSE06+SOC single point with band energies, 2 runs (23 atoms, 12 k-points, light settings): 3.2 min (bands at 12 k-points) and 4.1 min (bands at 18 k-points) on 16 vCPUs (AMD EPYC).", "BoltzTraP2, band interpolation and Boltzmann transport (23 atoms, 11 bands, 59 irreducible k-points): 5 s on 4 vCPUs (AMD EPYC).", "BoltzTraP2, band interpolation and search for valleys (23 atoms, 11 bands, 59 irreducible k-points): 2 s on 4 vCPUs (AMD EPYC).", "Together these used 2.4 vCPU-hours."]}}